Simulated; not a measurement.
{"formula": "CuAuSe3S", "space_group": "P2_1/m", "property": "spin–orbit splittings at the band edges", "method": {"name": "r²SCAN with spin–orbit coupling", "program": "dft", "known_error": "In our tests on 11 semiconductors with no atom heavier than tellurium, r²SCAN's split-off energies were typically 5% under the measured ones (in Carrier and Wei, arXiv:cond-mat/0403409), while its gaps are usually too narrow, and its spin splittings have had only one test against measurement (Sakano et al., arXiv:1205.3005)."}, "notes": ["The bands, and so the gap, were made self-consistent with spin–orbit coupling, with no atom moved.", "The crystal has an inversion, which with time reversal keeps every level twofold, so no band's spins are split.", "Coordinates of k are in the reciprocal axes of the conventional cell.", "The remaining notes are on the crystal's structure and ground state.", "r²SCAN puts Cu's and Ag's filled d levels too high, so such a compound's gap is typically 0.6 to 1.1 eV too narrow, and can close."], "structure": {"cell": {"a": 4.403, "b": 7.392, "c": 8.01, "beta": 91.3}, "sites": [["Cu", "2e", 0.4848, 0.25, 0.3304], ["Au", "2a", 0, 0, 0], ["Se", "2e", 0.5626, 0.25, 0.6335], ["Se", "4f", 0.1092, 0.0027, 0.3067], ["S", "2e", 0.6851, 0.25, 0.07]], "relaxed_in": "r²SCAN", "starting_structure": "a calculated one, made by putting other elements into a structure from the Materials Project or the Crystallography Open Database and relaxing it with the learned potential PET-OMat"}, "values": {"r²SCAN_gap_without_the_coupling_eV": 0.1, "r²SCAN_gap_with_the_coupling_eV": 0.12, "valence_top_at": "near k = (0.46, 0, 0.38)", "conduction_bottom_at": "Γ", "valence_spin_splitting_meV": 0, "valence_spin_splitting_coefficient_α_eV_Å": 0, "conduction_spin_splitting_meV": 0, "conduction_spin_splitting_coefficient_α_eV_Å": 0}, "ground_state": {"method": "r²SCAN", "program": "dft", "energy_above_hull_meV_per_atom": 28, "magnetic_order": "none"}, "notes_on_the_results": {"notes": ["Without the coupling, neither edge is a threefold level that lies clear of the other bands, so no split-off energy is given."]}, "run_times": {"this_property": ["r²SCAN+SOC single point with band energies (12 atoms, 60 k-points, with a search for the band edges over many further k-points): 21 s on 16 vCPUs (AMD EPYC)."]}}